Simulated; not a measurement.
{"formula": "La2Rh3IrP4", "space_group": "P-4m2", "property": "optical response and colour of a metal", "method": {"name": "r²SCAN", "program": "dft", "known_error": "In our tests on 21 metals, its reflectance near 633 nm missed the measured one by 4 percentage points in the median, but by 19 to 28 in copper, TiN and AuAl₂, and in an earlier test by 38 in VN."}, "notes": ["The spectrum is that of independent particles, without local fields or spin–orbit coupling. The free electrons' damping isn't calculated, but taken as 0.1 eV. The transitions between bands are smeared by 0.1 eV, and their lifetimes, which would smooth peaks and dips, are left out.", "A reflectance is a flat surface's at normal incidence, and the colour is that of its mirror reflection in daylight. They and ε are means over polarisations. The film is free-standing and has that mean ε, and the sunlight is AM1.5G. The sphere is far smaller than the wavelength, and a value for a range is a mean over photon energy.", "r²SCAN misplaces the f levels of La, so the transitions from or to them are unreliable.", "The lowest plasmon is taken as the first energy at which ε₁ rises through zero with an ε₂ under 2, or under 5 if that zero is sharp. The strongest peak of energy loss can lie far higher. Over 8 eV ε₁ often grazes zero, so the plasmon can be many eV wide, and another zero could have counted. Its energy hasn't been tested against measurement."], "structure": {"cell": {"a": 4.185, "c": 9.661}, "sites": [["La", "2g", 0, 0.5, 0.2586], ["Rh", "1a", 0, 0, 0], ["Rh", "2g", 0, 0.5, 0.6103], ["Ir", "1b", 0.5, 0.5, 0], ["P", "1c", 0.5, 0.5, 0.5], ["P", "1d", 0, 0, 0.5], ["P", "2g", 0, 0.5, 0.8627]], "relaxed_in": "r²SCAN", "starting_structure": "a calculated one from the Alexandria database"}, "values": {"unscreened_plasma_energy_of_free_electrons_eV": 3.24, "least_unscreened_plasma_energy_over_polarisations_eV": 2.02, "polarisation_of_plasmon_and_onset": "across c", "lowest_plasmon_eV": 17.96, "interband_onset_eV": null, "reflectance_percent": {"450 nm": 41, "550 nm": 45, "633 nm": 49, "650 nm": 49}, "permittivity_at_633_nm": {"ε1": 2.9, "ε2": 18}, "interband_ε2": {"0.5 eV": 49, "0.75 eV": 28, "1 eV": 21, "1.25 eV": 19, "1.5 eV": 23, "2 eV": 17, "3 eV": 12, "5 eV": 9.9}, "colour_CIELAB": {"L*": 73, "a*": 4, "b*": 5, "C*": 6}, "sunlight_absorbed_by_an_opaque_piece_percent": 50, "daylight_through_a_10_nm_film_percent": 32, "width_of_hyperbolic_range_eV": 0.0, "absorption_of_a_small_sphere_in_water_um2_per_um3": {"400 to 700 nm": 15, "700 to 1350 nm": 6.2}, "mean_interband_ε2_from_800_to_2500_nm": 26}, "ground_state": {"method": "r²SCAN", "program": "dft", "energy_above_hull_meV_per_atom": 25, "magnetic_order": "none"}, "notes_on_the_results": {"notes": ["The free electrons' plasma energy is 3.24 eV (3.7 across c and 2.0 along c). The plasmon is given for light polarised across c, where the crystal conducts best. That polarisation's ε₁ first rises through zero at 1.02 eV, but with an ε₂ of 18 that is too damped to count as a plasmon. The lowest zero that is sharp, or has little loss, is the plasmon at 17.96 eV.", "For light polarised across c, the ε₂ of the transitions between bands is already over 1 at 0.3 eV, the lowest energy that is looked at, so no onset is given. A clear window, in which it stays under 1 just above the plasmon, is looked for only where the plasmon lies under 5 eV.", "At 633 nm, by axis, ε is 4.6 + 17i across c and −0.42 + 20i along c. Depending on the polarisation, it reflects 47% across c and 54% along c, a contrast of 7 points.", "The absorption of a small sphere of it in water has no strong, clear peak between 0.5 and 5 eV, but rises to 43 μm² per μm³ by 5 eV. The sphere's plasmon needs ε₁ near −3.5 and a small ε₂.", "From 1.94 eV to 2.39 eV, ε₁ is negative for one polarisation and positive for another, and that is the widest of several such stretches. But to count as hyperbolic it has to be larger in size than ε₂ in both, and no such range is 0.05 eV wide. Within that stretch it comes nearest at 2.24 eV, where ε is 2.6 + 13i across c and −1.4 + 14i along c."]}, "run_times": {"this_property": ["r²SCAN single point with independent-particle optics (10 atoms, 384 k-points, 192-point k-mesh for the optics, 151 bands, k·p interpolation between the k-points): 2.0 min on 4 vCPUs (AMD EPYC)."]}}